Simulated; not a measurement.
{"formula": "Y2Mn3Al", "space_group": "R-3m", "property": "magnetic moments under pressure", "method": {"name": "r²SCAN, from cells of slightly less and more volume with the shape and atoms relaxed, at 0 K", "program": "dft", "known_error": "In our tests of r²SCAN on three strongly magnetic metals, the net moment's fall with pressure was within 12% of the measured one in two of them, but three times too small in YFe₂, and in 29 crystals whose d ln m/d ln V was 1 or more, another meta-GGA found no magnetic order in half, and typically differed by a factor of two in the rest."}, "notes": ["r²SCAN can give V, Cr or Mn moments that are too large, or that the real metal lacks, and may then make it far too soft. In one test, on ten metals in which a third or more of the atoms were of those elements and had at least 1 μB, three bulk moduli were 24 to 43% below the measured ones, and the rest within 18%.", "The remaining notes are on the crystal's structure and ground state.", "r²SCAN can give a metal moments that are too large, or that the real one lacks, and can choose the wrong order.", "r²SCAN's large moments on Mn made several metals' volumes over 5% too large in our tests."], "caution": "The crystal's structure or ground state is in some doubt; see the notes after the results.", "values": {"log_moment_slope_with_log_volume": 0.61, "hydrostatic_bulk_modulus_GPa": 63.6}, "structure": {"cell": {"a": 5.552, "c": 13.705}, "sites": [["Y", "6c", 0, 0, 0.3756], ["Mn", "9d", 0.5, 0, 0.5], ["Al", "3a", 0, 0, 0]], "relaxed_in": "r²SCAN", "starting_structure": "a guess, made by putting other elements into a known structure and scaling its cell"}, "ground_state": {"method": "r²SCAN", "program": "dft", "energy_above_hull_meV_per_atom": 5, "magnetic_order": "antiferromagnetic"}, "notes_on_the_results": {"notes": ["With 2% less and more volume (steps of 0.02 in ln V), and the shape and atoms relaxed, in the same magnetic order, the pressure changes by +1.31 and −1.23 GPa, which is a bulk modulus of 63.6 GPa. Each 1% of volume changes a by 0.33% and c by 0.33%.", "The integral of the spin density's size, which is 2.27 μB per atom, changes by −1.25% when squeezed and by +1.18% when stretched, so d ln m/d ln V is 0.61.", "The remaining notes are on the crystal's structure and ground state.", "A non-collinear magnetic order, of which none was calculated, is likely to be lower.", "In its magnetic order, a distortion strains the crystal by up to 0.9% and shifts atoms by up to 0.09 Å, which is averaged out in the structure that is given."]}, "run_times": {"this_property": ["r²SCAN relaxation in a fixed cell, 7 runs (12 atoms, 375 k-points, spin-polarised): from 30 s (1 step) to 2.4 min (3 steps) on 16 vCPUs, summing to 8.7 min."]}}